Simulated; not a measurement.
{"formula": "La3Mg4Ge4", "space_group": "Immm", "property": "relaxed structure and formation energy", "method": {"name": "r²SCAN", "program": "dft", "known_error": "On alloys and other crystals with few anions or none in our tests, it missed measured formation enthalpies by 0.05 eV per atom and volumes by 1.5% on average. Its competing phases and elements may have used any of our builds. Put on one zero, their energies agreed within 0.13 meV per atom in nine of ten, but about one magnetic run in fifty ended in another state."}, "notes": ["A learned potential took the relaxation's first steps, and DFT finished it. No distortion of lower symmetry was looked for, except any that an order of spins or orbitals brings, so the crystal may be unstable against one.", "The hull is built from a list of measured and predicted phases of these elements, in the same method. Most of those were relaxed by a learned potential and then loosely by DFT, which in a few left the potential's cell as it was.", "The states at the Fermi level are averaged over about 0.1 eV.", "A label such as La1 counts that element's sites, in the structure's order.", "The formation energy is relative to double hcp La, hcp Mg and diamond Ge."], "caution": "Some of these results are doubtful; see the notes after them.", "structure": {"cell": {"a": 4.407, "b": 4.492, "c": 26.769}, "sites": [["La", "2a", 0, 0, 0], ["La", "4j", 0.5, 0, 0.3588], ["Mg", "4i", 0, 0, 0.2502], ["Mg", "4j", 0.5, 0, 0.0935], ["Ge", "4i", 0, 0, 0.4537], ["Ge", "4j", 0.5, 0, 0.1898]], "relaxed_in": "r²SCAN", "before_relaxation": {"source": "a calculated one from the Open Quantum Materials Database", "space_group": "Immm", "cell": {"a": 4.375, "b": 4.505, "c": 26.91}, "sites": [["La", "2a", 0, 0, 0], ["La", "4j", 0.5, 0, 0.3581], ["Mg", "4i", 0, 0, 0.2504], ["Mg", "4j", 0.5, 0, 0.0935], ["Ge", "4i", 0, 0, 0.4535], ["Ge", "4j", 0.5, 0, 0.1895]]}}, "values": {"formation_energy_eV_per_atom": -0.65, "energy_above_hull_meV_per_atom": 58, "cohesive_energy_eV_per_atom": 3.75, "band_gap_eV": 0.0, "states_at_fermi_level_per_eV_per_atom": 0.42, "unenhanced_sommerfeld_coefficient_mJ_per_K2_per_mol_of_atoms": 1.0, "density_g_per_cm3": 5.04, "volume_Å3_per_atom": 24.09, "magnetic_order": "none", "dimensions_of_bonding": 3, "is_polar": false, "nearest_neighbours_Å": {"Ge–Ge": 2.48, "Mg–Ge": 2.58, "La–Mg": 3.33, "La–Ge": 3.36}, "neighbours": {"La1": "4 Mg at 3.33 Å and 8 Ge at 3.38 Å", "La2": "6 Ge (2 at 3.36 and 4 at 3.41 Å) and 8 Mg (4 at 3.40, 2 at 3.65 and 2 at 3.68 Å)", "Mg1": "4 Ge (2 at 2.73 and 2 at 2.76 Å), 4 Mg at 3.15 Å and 4 La (2 at 3.65 and 2 at 3.68 Å)", "Mg2": "3 Ge at 2.58 Å and 6 La (2 at 3.33 and 4 at 3.40 Å)", "Ge1": "1 Ge at 2.48 Å, 2 Mg at 2.58 Å and 6 La (2 at 3.36 and 4 at 3.38 Å)", "Ge2": "5 Mg (1 at 2.58, 2 at 2.73 and 2 at 2.76 Å) and 4 La at 3.41 Å"}, "lowest_mixture_of_other_formulas": [{"formula": "La4Mg7Ge6", "space_group": "C2/m", "share_of_atoms": 0.773, "formation_energy_eV_per_atom": -0.665}, {"formula": "La2MgGe2", "space_group": "P4/mbm", "share_of_atoms": 0.227, "formation_energy_eV_per_atom": -0.854, "structure_is_by_analogy": true}], "energy_above_that_mixture_meV_per_atom": 58}, "notes_on_the_results": {"notes": ["Another structure of this formula, one from Alexandria in space group Immm too but with its atoms arranged differently, lies 24 meV per atom below the crystal. That structure has a formation energy of −0.674 eV per atom and 23.9 Å³ per atom, and is listed with 11 atoms in its primitive cell. On its own mesh of k-points, that structure's gap is zero in r²SCAN.", "No lower state came from starting with parallel or opposed spins."]}, "run_times": {"relaxation_and_ground_state": ["The learned potential PET-MAD, first guess at the structure, which DFT may not use (11 atoms): 15 s on 4 vCPUs (AMD EPYC).", "r²SCAN single point, 2 runs (11 atoms): 21 s (200 k-points, light settings) and 23 s (48 k-points, spin-polarised) on 4 vCPUs (Intel Xeon).", "r²SCAN single point, 9 runs: from 10 s (11 atoms, 200 k-points, spin-polarised, light settings) to 30 s (22 atoms, 100 k-points, spin-polarised, light settings) on 16 vCPUs, summing to 2.6 min.", "r²SCAN relaxation (11 atoms, 144 k-points, 6 steps): 19 s on 16 vCPUs (Intel Xeon).", "r²SCAN single point with band energies (11 atoms, 200 k-points, bands at 171 k-points): 20 s on 16 vCPUs (Intel Xeon).", "Together these used 56 vCPU-minutes."]}}